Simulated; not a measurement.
{"title": "Infrared bands before and after a step. Co-reactant's ligand exchange, on α-cristobalite SiO₂(101) with 4.9 single silanols per nm²: first MoCl₅ binds at O–H and loses Cl as HCl; and in this step H₂O replaces the grafted group's Cl with OH, releasing HCl", "sort": "co-reactant's ligand exchange", "process": "Steps of this sort occur in a co-reactant's half-cycle of atomic layer deposition. These molecules and this surface are one of many combinations that were calculated for comparison, and need not be a working process.", "equation": "O–MoCl₄* + H₂O → O–MoCl₃(OH)* + HCl", "notation": "A star marks what is bound to the surface. The atoms before a grafted atom count the surface's hydrogens that its ligands have taken, and it may be bonded to more.", "surface": "α-cristobalite SiO₂(101) with 4.9 single silanols per nm², carrying the product of O–H* + MoCl₅ → O–MoCl₄* + HCl. Its Mo atom is bonded to one O of the face's own", "molecules": ["MoCl₅, molybdenum pentachloride", "H₂O, water", "HCl, hydrogen chloride"], "series": [{"series": "on several surfaces: first MoCl₅ binds at X–H and loses Cl as HCl; and in this step H₂O replaces the grafted group's Cl with OH, releasing HCl", "what_changes": "the surface", "here": "α-cristobalite SiO₂(101) with 4.9 single silanols per nm²"}, {"series": "on α-cristobalite SiO₂(101) with 4.9 single silanols per nm²: first MCl₅ binds at O–H and loses Cl as HCl; and in this step H₂O replaces the grafted group's Cl with OH, releasing HCl", "what_changes": "the central atom M", "here": "Mo"}, {"series": "on α-cristobalite SiO₂(101) with 4.9 single silanols per nm²: first a precursor of Mo binds at O–H and loses Cl as HCl; and in this step H₂O replaces the grafted group's Cl with OH, releasing HCl", "what_changes": "the rest of the precursor", "here": "MoCl₅"}, {"series": "on α-cristobalite SiO₂(101) with 4.9 single silanols per nm²: first MoCl₅ binds at O–H and loses Cl as HCl; and in this step HY replaces the grafted group's Cl with Y, releasing HCl", "what_changes": "the molecule HY", "here": "H₂O"}, {"series": "on α-cristobalite SiO₂(101) with 4.9 single silanols per nm²: H₂O replaces one Cl of grafted MoCl₅ after another", "what_changes": "the number of ligands already replaced", "here": 0}], "method": {"structures": "The slab was cut from the bulk crystal, with two sheets of tetrahedra. Its lowest layers are held at the bulk's places, and their cut bonds are capped with H. Its top was annealed with the learned potential PET-MAD-S 1.6, and r²SCAN+rVV10 then chose among several forms. The cell has r²SCAN+rVV10's own lattice constants. A learned potential (or in a few steps a rule) proposed the step's product, and r²SCAN+rVV10 in our DFT code relaxed it and the surface before the step. Lower forms may exist. The periodic cell is 12.86 by 12.86 Å at 99°, with about 10 Å of vacuum along z. For this record each method relaxed all but the 40 held atoms again, in that same cell, by our quasi-Newton optimiser on VASP's forces, to 0.015 eV/Å unless a doubt says otherwise.", "dft": "Plane-wave PAW DFT in VASP 6.6.1, with a cutoff of 520 eV, the Γ point alone, Gaussian smearing of 0.01 eV, a dipole correction, and no spin unless a note says so. A value is r²SCAN+rVV10's unless it names another method.", "vibrations": "Each method's force constants are from central differences of its forces, at ±0.03 Å, or ±0.015 Å for an H on C, N, O, F or another H. Only the atoms whose positions are listed move: the added and the reacting groups, some other groups whose bond to H the step stretches, shortens or turns, and some of the atoms that hold them. The others are held in place, and atoms that a translation of the slab relates share their constants.", "bands": "A band gathers nearby modes with one assignment, and gives their summed intensity and their mean wavenumber, weighted by the intensities of r²SCAN+rVV10's modes. Another method's modes, and those with every moving H replaced by D, are matched by overlap, and left out where that is poor. Modes under 300 cm⁻¹ aren't given, nor the slab's own, nor most that are dark because like groups move out of phase. A band's coupling is the kinetic energy that the held neighbours would have as free masses, as a share of its own. It's stated from 4%, where the band is less sure, and the band is left out from 8%, or from 30% for a ligand's own motion. Some that are given still lie among the slab's own phonons, and would mix with them.", "assignments": "Our code makes the assignments, by each bond's share of the potential energy and the bends' kinetic energies. Shares are rough for bends, and for bonds in a ring or a bridge, so a name with a share under half is unsure too. “On” lists a group's bonded neighbours, and a dash says nothing of a bond's order. Symmetric and antisymmetric compare a bridge's bonds to like atoms, and otherwise the like bonds of the atom that is named first. A skeletal bend changes the directions of the named atom's bonds to heavy atoms. Its share is scaled down above 1100 cm⁻¹, where such motion is mostly recoil. A group is called hydrogen-bonded if its H points towards a C, N, O or F within 2.2 Å, and weakly so within 2.6 Å. Those limits are 2.3 and 2.9 Å for a heavier chalcogen or halogen, and 1.8 and 2.05 Å for a hydride. A force constant is the Cartesian one between the bond's two atoms, along the bond, and not a valence one.", "intensities": "An intensity is the usual double-harmonic one, per mole of cells, for only the named directions of the field. The normal one is from the slope of the whole cell's dipole, so it includes the slab's screening, and is that for a field in the vacuum. That slope is found from the forces in fields of ±0.1 V/Å in PBEsol, and otherwise from the displacements. No in-plane one is given for a structure with spin, a gap under 0.5 eV or Born charges that failed our checks, where a band that looks weak may be strong for a field along the surface.", "anharmonicity": "“With anharmonicity” is an estimate for stretches of H, which takes each bond as a Morse oscillator whose exponent is from DFT's forces at ±0.06 Å, with one exponent for all of a carbon's H. It's rough for hydrogen-bonded groups."}, "known_errors": ["Against 27 measured bands of groups on oxides and nitrides, mostly as powders or films, r²SCAN+rVV10's wavenumbers (with anharmonicity for stretches of H, and otherwise harmonic) are a median 1.5% off, or 27 cm⁻¹, with 11 too high. 25 are within 6%, and the worst is 9% off. Of 24 differences of 20 cm⁻¹ or more between like bands, 19 have the right sign, and their median error is 60%. 2 more measured bands couldn't be matched with a calculated one. 1 hadn't finished, and couldn't turn the verdict. That missed our marks, which were a median of 2.5%, nine in ten within 6%, four signs in five, and differences to 50%.", "Intensities weren't checked on surfaces. In 21 measured bands of 8 small gases, r²SCAN+rVV10's are a median 18% off, and lie between 0.7 and 1.6 times the measured ones, which are themselves unsure by 10 to 20%.", "The former's intensities of over 10 km/mol changed by a median of under 1% (at most 87%).", "The former's intensities of over 10 km/mol changed by a median 3% (at most 25%).", "Wavenumbers are unscaled, and are for this one structure at rest, with its periodic images moving in phase. Overtones, Fermi resonances, line widths, temperature, other conformers and sites, and coupling to groups that are held are all left out."], "before_the_step": {"moving_atoms": "MoSi₃H₂O₃Cl₄", "modes_given": "10 of 39", "bands": [{"assignment": "O–H stretch of weakly hydrogen-bonded OH on Si", "at": "O100", "modes": 1, "harmonic_per_cm": {"r²SCAN+rVV10": 3696, "rev-vdW-DF2": 3540, "PBEsol": 3494}, "with_anharmonicity_per_cm": 3497, "harmonic_with_D_per_cm": 2692, "bond_Å": {"r²SCAN+rVV10": 0.969, "rev-vdW-DF2": 0.981, "PBEsol": 0.985}, "force_constant_eV_per_Å2": 47.0, "hydrogen_bond": "2.28 Å from H to O"}, {"assignment": "O–H stretch of hydrogen-bonded OH on Si", "at": "O106", "modes": 1, "harmonic_per_cm": {"r²SCAN+rVV10": 3636, "rev-vdW-DF2": 3485, "PBEsol": 3428}, "with_anharmonicity_per_cm": 3419, "harmonic_with_D_per_cm": 2650, "bond_Å": {"r²SCAN+rVV10": 0.969, "rev-vdW-DF2": 0.981, "PBEsol": 0.985}, "force_constant_eV_per_Å2": 45.4, "hydrogen_bond": "2.28 Å from H to Cl"}, {"assignment": "bend of OH on Si", "at": "O100", "share_percent": 58, "mixed_with": "Si–O stretch of OH on Si (24%); motion of the slab's own bonds (18%)", "modes": 1, "harmonic_per_cm": {"r²SCAN+rVV10": 986, "rev-vdW-DF2": 969, "PBEsol": 983}, "normal_intensity_km_per_mol": {"r²SCAN+rVV10": 1.4, "rev-vdW-DF2": 4.4, "PBEsol": 15}}, {"assignment": "Si–O stretch of OH on Si", "at": "O106", "share_percent": 56, "mixed_with": "motion of the slab's own bonds (18%)", "modes": 1, "harmonic_per_cm": {"r²SCAN+rVV10": 966, "rev-vdW-DF2": 941, "PBEsol": 950}, "bond_Å": {"r²SCAN+rVV10": 1.622, "rev-vdW-DF2": 1.636, "PBEsol": 1.632}, "force_constant_eV_per_Å2": 27.1}, {"assignment": "Mo–O stretch of O on Mo and Si", "at": "O98", "share_percent": 41, "mixed_with": "Si–O stretch of O on Mo and Si (35%)", "modes": 1, "harmonic_per_cm": {"r²SCAN+rVV10": 958, "rev-vdW-DF2": 928, "PBEsol": 953}, "bond_Å": {"r²SCAN+rVV10": 1.791, "rev-vdW-DF2": 1.803, "PBEsol": 1.792}, "force_constant_eV_per_Å2": 28.7}, {"assignment": "Si–O stretch of OH on Si", "at": "O100", "share_percent": 58, "mixed_with": "bend of OH on Si (17%); motion of the slab's own bonds (16%)", "modes": 1, "harmonic_per_cm": {"r²SCAN+rVV10": 907, "rev-vdW-DF2": 882, "PBEsol": 898}, "bond_Å": {"r²SCAN+rVV10": 1.628, "rev-vdW-DF2": 1.642, "PBEsol": 1.639}, "force_constant_eV_per_Å2": 26.4}, {"assignment": "bend of OH on Si", "at": "O106", "share_percent": 41, "mixed_with": "Si–O stretch of OH on Si (40%); motion of the slab's own bonds (16%)", "modes": 1, "harmonic_per_cm": {"r²SCAN+rVV10": 898, "rev-vdW-DF2": 874, "PBEsol": 887}}, {"assignment": "torsion of OH on Si", "at": "O106", "modes": 1, "harmonic_per_cm": {"r²SCAN+rVV10": 524, "rev-vdW-DF2": 504, "PBEsol": 552}, "harmonic_with_D_per_cm": 384}, {"assignment": "antisymmetric Mo–Cl stretch of Cl on Mo", "at": "Cl115 Cl116", "coupling_percent": 5, "modes": 1, "harmonic_per_cm": {"r²SCAN+rVV10": 430, "rev-vdW-DF2": 421, "PBEsol": 434}, "harmonic_with_D_per_cm": 435, "bond_Å": {"r²SCAN+rVV10": 2.246, "rev-vdW-DF2": 2.253, "PBEsol": 2.236}, "force_constant_eV_per_Å2": 14.7}, {"assignment": "symmetric Mo–Cl stretch of Cl on Mo", "at": "Cl114 Cl115 Cl116", "coupling_percent": 6, "modes": 1, "harmonic_per_cm": {"r²SCAN+rVV10": 401, "rev-vdW-DF2": 391, "PBEsol": 403}, "harmonic_with_D_per_cm": 402, "bond_Å": {"r²SCAN+rVV10": 2.256, "rev-vdW-DF2": 2.262, "PBEsol": 2.244}, "force_constant_eV_per_Å2": 13.9}], "strongest_left_out_for_their_coupling": ["Si–O stretch of O on Mo and Si", "skeletal bend at Mo on four Cl and O", "torsion of OH on Si"], "agreement": "rev-vdW-DF2's wavenumbers lie a mean 3.0% below r²SCAN+rVV10's, and it agrees on the order of 12 of 12 pairs of bands 20 to 200 cm⁻¹ apart. PBEsol's wavenumbers lie a mean 0.9% below r²SCAN+rVV10's, and it agrees on the order of 12 of 12 pairs of bands 20 to 200 cm⁻¹ apart."}, "after_the_step": {"moving_atoms": "MoSi₃H₃O₄Cl₃", "modes_given": "13 of 42", "bands": [{"assignment": "O–H stretch of hydrogen-bonded OH on Si", "at": "O100", "modes": 1, "harmonic_per_cm": {"r²SCAN+rVV10": 3651, "rev-vdW-DF2": 3491, "PBEsol": 3387}, "with_anharmonicity_per_cm": 3440, "harmonic_with_D_per_cm": 2660, "bond_Å": {"r²SCAN+rVV10": 0.969, "rev-vdW-DF2": 0.982, "PBEsol": 0.988}, "force_constant_eV_per_Å2": 45.7, "hydrogen_bond": "1.99 Å from H to O"}, {"assignment": "O–H stretch of hydrogen-bonded OH on Si", "at": "O106", "modes": 1, "harmonic_per_cm": {"r²SCAN+rVV10": 3582, "rev-vdW-DF2": 3433, "PBEsol": 3304}, "with_anharmonicity_per_cm": 3367, "harmonic_with_D_per_cm": 2607, "bond_Å": {"r²SCAN+rVV10": 0.973, "rev-vdW-DF2": 0.985, "PBEsol": 0.994}, "force_constant_eV_per_Å2": 43.5, "hydrogen_bond": "2.23 Å from H to Cl"}, {"assignment": "O–H stretch of hydrogen-bonded OH on Mo", "at": "O117", "modes": 1, "harmonic_per_cm": {"r²SCAN+rVV10": 3055, "rev-vdW-DF2": 2953, "PBEsol": 2578}, "with_anharmonicity_per_cm": 2754, "harmonic_with_D_per_cm": 2229, "bond_Å": {"r²SCAN+rVV10": 1.001, "rev-vdW-DF2": 1.013, "PBEsol": 1.037}, "force_constant_eV_per_Å2": 32.3, "hydrogen_bond": "1.63 Å from H to O"}, {"assignment": "bend of OH on Mo", "at": "O117", "share_percent": 63, "mixed_with": "bend of OH on Si (28%)", "modes": 1, "harmonic_per_cm": {"r²SCAN+rVV10": 1178, "rev-vdW-DF2": 1160, "PBEsol": 1250}, "harmonic_with_D_per_cm": 848}, {"assignment": "bend of OH on Si", "at": "O100 O106", "share_percent": 51, "mixed_with": "Si–O stretch of OH on Si (17%)", "modes": 2, "harmonic_per_cm": {"r²SCAN+rVV10": 1007, "rev-vdW-DF2": 982, "PBEsol": 1000}, "range_per_cm": [991, 1024]}, {"assignment": "Si–O stretch of O on Mo and Si", "at": "O98", "share_percent": 39, "mixed_with": "Mo–O stretch of O on Mo and Si (36%)", "modes": 1, "harmonic_per_cm": {"r²SCAN+rVV10": 977, "rev-vdW-DF2": 946, "PBEsol": 956}, "harmonic_with_D_per_cm": 981, "bond_Å": {"r²SCAN+rVV10": 1.665, "rev-vdW-DF2": 1.678, "PBEsol": 1.673}, "force_constant_eV_per_Å2": 14.9}, {"assignment": "Si–O stretch of OH on Si", "at": "O100 O106", "share_percent": 70, "modes": 2, "harmonic_per_cm": {"r²SCAN+rVV10": 916, "rev-vdW-DF2": 887, "PBEsol": 905}, "range_per_cm": [899, 919], "harmonic_with_D_per_cm": 925, "bond_Å": {"r²SCAN+rVV10": 1.631, "rev-vdW-DF2": 1.644, "PBEsol": 1.642}, "force_constant_eV_per_Å2": 25.5}, {"assignment": "torsion of OH on Mo", "at": "O117", "share_percent": 65, "mixed_with": "motion of the slab's own bonds (15%)", "coupling_percent": 7, "modes": 1, "harmonic_per_cm": {"r²SCAN+rVV10": 782, "rev-vdW-DF2": 765, "PBEsol": 849}, "harmonic_with_D_per_cm": 569}, {"assignment": "Mo–O stretch of OH on Mo", "at": "O117", "share_percent": 73, "mixed_with": "motion of the slab's own bonds (17%)", "coupling_percent": 14, "modes": 1, "harmonic_per_cm": {"r²SCAN+rVV10": 726, "rev-vdW-DF2": 701, "PBEsol": 729}, "bond_Å": {"r²SCAN+rVV10": 1.857, "rev-vdW-DF2": 1.871, "PBEsol": 1.85}, "force_constant_eV_per_Å2": 21.1}, {"assignment": "Mo–Cl stretch of Cl on Mo", "at": "Cl115", "share_percent": 73, "coupling_percent": 22, "modes": 1, "harmonic_per_cm": {"r²SCAN+rVV10": 415, "rev-vdW-DF2": 404, "PBEsol": 422}, "harmonic_with_D_per_cm": 416, "bond_Å": {"r²SCAN+rVV10": 2.268, "rev-vdW-DF2": 2.276, "PBEsol": 2.259}, "force_constant_eV_per_Å2": 13.9}, {"assignment": "antisymmetric Mo–Cl stretch of Cl on Mo", "at": "Cl114", "share_percent": 79, "coupling_percent": 24, "modes": 1, "harmonic_per_cm": {"r²SCAN+rVV10": 385, "rev-vdW-DF2": 378, "PBEsol": 393}, "harmonic_with_D_per_cm": 391, "bond_Å": {"r²SCAN+rVV10": 2.276, "rev-vdW-DF2": 2.281, "PBEsol": 2.261}, "force_constant_eV_per_Å2": 12.1}], "strongest_left_out_for_their_coupling": ["Si–O stretch of O on Mo and Si", "skeletal bend at Mo on three Cl and two O"], "agreement": "rev-vdW-DF2's wavenumbers lie a mean 2.9% below r²SCAN+rVV10's, and it agrees on the order of 10 of 10 pairs of bands 20 to 200 cm⁻¹ apart. PBEsol's wavenumbers lie a mean 1.4% below r²SCAN+rVV10's, and it agrees on the order of 10 of 10 pairs of bands 20 to 200 cm⁻¹ apart."}, "difference_spectrum": {"about": "r²SCAN+rVV10's harmonic spectrum of the moving groups alone, after the step less before, for a field along the normal, with Gaussian lines 20 cm⁻¹ wide at half height. These are its largest peaks above 1090 cm⁻¹ that come from the bands given, each as the km/mol of one line of the same height. A band that only shifts makes a loss beside a gain, though one of the two can be too low or too weak to be listed. Gases aren't included. Nor are any groups that were held, whose intensities can change by as much or more, as an adsorbate screens or turns them.", "peaks": [{"per_cm": 3696, "mostly": "O–H stretch of weakly hydrogen-bonded OH on Si"}, {"per_cm": 3653, "mostly": "O–H stretch of hydrogen-bonded OH on Si"}, {"per_cm": 3633, "mostly": "O–H stretch of hydrogen-bonded OH on Si"}, {"per_cm": 3582, "mostly": "O–H stretch of hydrogen-bonded OH on Si"}, {"per_cm": 3055, "mostly": "O–H stretch of hydrogen-bonded OH on Mo"}, {"per_cm": 1178, "mostly": "bend of OH on Mo"}], "held_groups": "By PBEsol's forces in fields of ±0.1 V/Å, and with each bond as a local mode, the held bonds' stretches' summed normal intensity goes from 158 to 147 km/mol for 5 O–H."}, "notes": ["The runs before the step had spin. They started from the moments of our DFT code's search for the lowest electronic state, and r²SCAN+rVV10's held the total moment at 1 μB. No other state was tried in VASP.", "The runs after the step had spin. They started from the moments of our DFT code's search for the lowest electronic state, and r²SCAN+rVV10's held the total moment at 1 μB. No other state was tried in VASP.", "Each run's warm-up is at the atoms' fixed density, where VASP warns that the stress and forces aren't correct. Those forces aren't used."], "run_times": ["r²SCAN+rVV10 relaxation in VASP, after a rough warm-up in PBEsol, 2 runs (116 to 117 atoms): 1,636 to 5,518 s each on 32 vCPUs (AMD EPYC).", "r²SCAN+rVV10 force constants and dipole derivatives by finite differences in VASP, after a rough warm-up in PBEsol, 12 runs (116 to 117 atoms): 2,128 to 20,426 s each on 32 vCPUs (AMD EPYC).", "rev-vdW-DF2 relaxation in VASP, after a rough warm-up in PBEsol, 2 runs (116 to 117 atoms): 3,365 to 4,187 s each on 16 vCPUs (AMD EPYC).", "rev-vdW-DF2 force constants and dipole derivatives by finite differences in VASP, after a rough warm-up in PBEsol, 9 runs (116 to 117 atoms): 2,133 to 11,825 s each on 16 vCPUs (AMD EPYC, Intel Xeon).", "PBEsol relaxation in VASP, after a rough warm-up in PBEsol, 2 runs (116 to 117 atoms): 1,856 to 2,756 s each on 16 vCPUs (AMD EPYC).", "PBEsol force constants and dipole derivatives by finite differences in VASP, after a rough warm-up in PBEsol, 9 runs (116 to 117 atoms): 1,191 to 9,653 s each on 16 vCPUs (AMD EPYC, Intel Xeon).", "PBEsol forces in two fields along the normal in VASP, after a rough warm-up in PBEsol, 2 runs (116 to 117 atoms): 891 to 1,163 s each on 16 vCPUs (Intel Xeon)."]}